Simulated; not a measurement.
{"formula": "Ag3Ga2AlSe6", "space_group": "I-4", "property": "Pockels effect", "method": {"name": "r²SCAN perturbation theory for χ⁽²⁾, the Raman tensors, the Born charges and the vibrations at Γ, in a clamped cell at 0 K and at low optical frequency", "program": "The DFT code, with our own scripts for combining those by Veithen, Gonze and Ghosez's formula", "known_error": "In our tests on three crystals whose gaps in r²SCAN are under 1.5 eV, CdSe's r was 0.9 times the measured one, GaAs's 1.4 times, and CuCl's had the wrong sign."}, "notes": ["r is in Voigt's notation, with x, y and z along a, b and c. Symmetry gives the entries that aren't listed, and all change sign in the inverted crystal.", "Each largest value is over all polarisations of the light and directions of the field. The field's sense, which isn't given, is the one that makes r positive, and its parts' signs follow that.", "A field E changes the refractive index n by −n³rE/2.", "The remaining notes are on the crystal's structure and ground state.", "r²SCAN puts Cu's and Ag's filled d levels too high, so such a compound's gap is typically 0.6 to 1.1 eV too narrow, and can close."], "values": {"largest_r_pm_per_V": 4.2, "largest_n3r_pm_per_V": 79.8, "largest_n3r_over_the_permittivity_along_the_field_pm_per_V": 8.13, "of_the_largest_r": {"light_polarised": "at θ = 52° from z and φ = −41° from x", "field": "at θ = 60° from z and φ = −42° from x", "electrons_part_pm_per_V": 3.01, "ions_part_pm_per_V": 1.19, "clamped_permittivity_along_the_field": 9.82, "vibrations_that_give_most": [{"frequency_cm-1": 147, "part_pm_per_V": 0.31, "kinetic_energy": "70% on Se, 17% on Ag and 13% on Ga"}, {"frequency_cm-1": 138, "part_pm_per_V": 0.31, "kinetic_energy": "52% on Se, 30% on Ag and 12% on Ga"}, {"frequency_cm-1": 153, "part_pm_per_V": 0.27, "kinetic_energy": "70% on Se and 29% on Ag"}]}, "r_pm_per_V": {"r41": 3.73, "r63": 3.36, "r13": -0.42, "r51": -0.41}, "electrons_parts_pm_per_V": {"r41": 2.6, "r63": 2.52, "r13": -0.46, "r51": -0.47}, "ions_parts_pm_per_V": {"r41": 1.13, "r63": 0.84, "r13": 0.04, "r51": 0.07}, "refractive_indices_for_light_polarised": {"across c": 2.683, "along c": 2.641}}, "structure": {"cell": {"a": 6.013, "c": 32.902}, "sites": [["Ag", "2a", 0, 0, 0], ["Ag", "2c", 0, 0.5, 0.25], ["Ag", "4e", 0, 0, 0.3341], ["Ag", "4f", 0, 0.5, 0.5832], ["Ga", "2b", 0, 0, 0.5], ["Ga", "2d", 0, 0.5, 0.75], ["Ga", "4e", 0, 0, 0.1667], ["Al", "4f", 0, 0.5, 0.0832], ["Se", "8g", 0.2147, 0.2506, 0.1244], ["Se", "8g", 0.2151, 0.251, 0.4581], ["Se", "8g", 0.2182, 0.2505, 0.7918]], "relaxed_in": "r²SCAN", "starting_structure": "a guess, made by putting other elements into another crystal's structure, and relaxing or resizing it with learned potentials"}, "ground_state": {"method": "r²SCAN", "program": "dft", "energy_above_hull_meV_per_atom": 0, "magnetic_order": "none"}, "notes_on_the_results": {"notes": ["The electrons' response keeps r²SCAN's own gap, which is about 1.1 eV on its k-mesh, though a mesh can miss the band edges. The cell is clamped, as above its acoustic resonances, so the part that a piezoelectric strain adds is left out.", "The product n³r is largest for about the same light and field as r.", "The ratio of n³r to the clamped permittivity along the field is largest for about the same light and field as r."]}, "run_times": {"this_property": ["r²SCAN DFPT Raman tensors and χ⁽²⁾ with their ground state (24 atoms, 4×4×4 k-mesh, 6×6×6 k-mesh for the density and further k-points of its own for the field's response): 1.7 h on 16 vCPUs (Intel Xeon).", "r²SCAN DFPT Γ-point phonons, permittivity and Born charges with their ground state (24 atoms, 49 k-points, further k-points of its own for the field's response): 4.4 min on 16 vCPUs (AMD EPYC).", "Together these used 28 vCPU-hours."]}}